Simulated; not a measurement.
{"formula": "Ti6O", "space_group": "P-31m", "property": "plasma frequency and Fermi velocity", "method": {"name": "r²SCAN", "program": "The DFT code and BoltzTraP2 26.3.1", "known_error": "In our tests on 28 metals, its plasma frequencies missed the measured ones by 13% in the median and were mostly too high, most of all in the magnets Fe and FeSn, at 1.7 and 2.6 times the measured."}, "notes": ["BoltzTraP2 interpolated the bands from 252 irreducible k-points. The sums over the Fermi surface are at 300 K, without spin–orbit coupling. The plasma frequency is Drude's, unscreened. All electrons are taken to have one mean free path λ, which isn't calculated. Correlations that make electrons heavier are left out.", "The remaining notes are on the crystal's structure and ground state.", "A real form can lie above another if it is made at high pressure or temperature. DFT can also misrank two forms, as r²SCAN puts rutile above anatase, and hcp Co above bcc."], "structure": {"cell": {"a": 5.105, "c": 4.724}, "sites": [["Ti", "6k", 0.3306, 0, 0.2603], ["O", "1a", 0, 0, 0]], "relaxed_in": "r²SCAN", "starting_structure": "a calculated one from the Materials Project"}, "values": {"plasma_frequency_eV": 2.57, "rms_fermi_velocity_1e5_m_per_s": 2.51, "resistivity_times_mean_free_path_1e-16_ohm_m2": 19.3, "lowest_plasma_frequency_eV": 2.15, "highest_plasma_frequency_eV": 3.26, "resistivity_times_mean_free_path_along_best_axis_1e-16_ohm_m2": 12.6, "resistivity_times_mean_free_path_along_worst_axis_1e-16_ohm_m2": 26.2}, "ground_state": {"method": "r²SCAN", "program": "dft", "energy_above_hull_meV_per_atom": 12, "magnetic_order": "none"}, "notes_on_the_results": {"notes": ["The plasma frequency is 2.15 eV in the ab plane and 3.26 along c, with a root mean square of 2.57.", "The resistivity times λ is 26.2 × 10⁻¹⁶ Ω m² in the ab plane and 12.6 along c, with a harmonic mean of 19.3.", "The remaining notes are on the crystal's structure and ground state.", "The crystal lies 12 meV per atom above another structure of this formula, a measured one (COD 1529015) in space group P-31c."]}, "run_times": {"this_property": ["r²SCAN single point with band energies (7 atoms, 576 k-points, bands at 100 k-points): 13 s on 4 vCPUs (AMD EPYC).", "r²SCAN single point with band energies, 2 runs (7 atoms, 576 k-points): 6 s (bands at 252 k-points) and 13 s (bands at 320 k-points) on 16 vCPUs (Intel Xeon).", "BoltzTraP2, band interpolation and Boltzmann transport, 2 runs (7 atoms): 3 s (6 bands, 100 irreducible k-points) and 4 s (7 bands, 252 irreducible k-points) on 4 vCPUs (AMD EPYC).", "Together these used 6.4 vCPU-minutes."]}}